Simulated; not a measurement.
{"series": "Ru(EtCp)(dmpd)* (dmpd is 2,4-dimethylpentadienyl, C7H11) (EtCp is ethylcyclopentadienyl, C7H9), on the clean faces of conductors", "what_changes": "the face", "about": "These values are gathered from the members' own records, and the series may have further members that aren't given here. A pair of members is compared in the methods that have both. The methods disagree on it if two put it in opposite orders, each by more than any stated margin, and it's otherwise too close to tell if one is within that margin. Signs are counted likewise. A percentage is null where the mean size is within the margin. Agreement between methods doesn't show that they're right.", "quantities": [{"quantity": "the energy of Ru(EtCp)(dmpd)(g) → Ru(EtCp)(dmpd)*, in eV", "methods_and_checks": ["Plane-wave PAW DFT. rev-vdW-DF2 made the structures and vibrations, from starts that learned potentials proposed, and r²SCAN+rVV10, optB88-vdW and RPBE are single points on those structures. optB88-vdW is close kin to rev-vdW-DF2, so their agreement shows little, and RPBE has no dispersion, so it binds large fragments too weakly. A star marks what is adsorbed. Each fragment is alone in its cell on a clean face, where a film that grows is crowded and rough. Energies are electronic, with no zero-point energy unless they say so. Against 9 binding energies of H, O and small molecules on Ru, Rh and Ir, derived from measurements, the mean absolute error was 0.33 eV (29% of the mean size) in rev-vdW-DF2, 0.49 (43%) in r²SCAN+rVV10, 0.33 (29%) in optB88-vdW and 0.29 (25%) in RPBE. In rev-vdW-DF2, all of them were too strong. RPBE's error is mostly that of NH₃ and two alkanes, which it binds too weakly or not at all. In rev-vdW-DF2, 7 differences between them of over 0.2 eV (0.61 on average) were 25% off, and 100% had the right sign. So rev-vdW-DF2 missed our pass mark (0.2 eV and 25%, with differences under 50% off and 85% right in sign). Trends between faces are barely tested. No measured case had a halogen, a precursor or a large ligand, or was on Mo or a compound. In all 26 whole reactions that were checked against tabulated enthalpies (of metal halides, carbonyls and RuO₄), all four methods put the way from the gaseous precursor to the film too far uphill, by a mean 1.6 to 1.9 eV a molecule (47% to 57% of the mean size). Their spread doesn't show this error, and how it's shared among the steps is unknown."], "members": [{"member": "Ru(0001)", "rev-vdW-DF2": -1.49, "r²SCAN+rVV10": -1.93, "optB88-vdW": -1.49, "RPBE": 0.62}, {"member": "Ru(10-11)", "rev-vdW-DF2": -1.8, "r²SCAN+rVV10": -2.29, "optB88-vdW": -1.74, "RPBE": 0.75}, {"member": "Ru(10-15)", "r²SCAN+rVV10": -4.7, "optB88-vdW": -4.17, "RPBE": -1.54}]}]}